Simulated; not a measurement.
{"formula": "Ba2LaNbO6", "space_group": "C2/m", "property": "shifts of the vibrations at Γ with pressure", "method": {"name": "harmonic modes at Γ, from force constants by perturbation theory in r²SCAN, in cells with 2% less and more volume, with the shape and atoms relaxed", "program": "The DFT code, with our own scripts for the modes and their slopes", "known_error": "In our tests on 14 insulators without moments, half of 62 measured slopes, all under 10 cm⁻¹ per GPa, were met within 0.4, and nine in ten within 1.1."}, "notes": ["A Grüneisen parameter is −d ln ν/d ln V, and a slope is that times the frequency over the bulk modulus, both at zero pressure and 0 K.", "In our tests, two codes' Grüneisen parameters differed by up to 0.15 for lines above 170 cm⁻¹, and mostly by up to 0.4 for those from 90 to 150, and none under 90 was compared. For a line near 90 cm⁻¹ that pressure softens fast, they were −5.9 and −4.4.", "Polar modes are taken at their transverse frequencies.", "The cell's angles change too, so the axes' changes needn't add up to the volume's.", "Wavevectors q are in the reciprocal axes of the conventional cell.", "The remaining notes are on the crystal's structure and ground state.", "In a wide-gap oxide of Ti, V, Nb, Ta, Mo or W, the gap in r²SCAN is typically 0 to 15% below the measured edge of absorption, by our tests."], "caution": "Some of these results are doubtful; see the notes after them.", "structure": {"cell": {"a": 10.529, "b": 6.092, "c": 6.171, "beta": 125.13}, "sites": [["Ba", "4i", 0.2478, 0, 0.7407], ["La", "2a", 0, 0, 0], ["Nb", "2d", 0, 0.5, 0.5], ["O", "4i", 0.2738, 0, 0.2012], ["O", "8j", 0.0402, 0.2687, 0.3152]], "relaxed_in": "r²SCAN", "starting_structure": "a measured one from the Crystallography Open Database"}, "values": {"highest_mode_slope_cm-1_per_GPa": 6.4, "highest_mode_gruneisen_parameter": 1.07, "least_gruneisen_parameter_of_modes_from_50_cm-1": 0.2, "modes": [{"frequency_cm-1": 64, "symmetry": "Bg", "allowed_in": "Raman", "gruneisen_parameter": 3.1, "slope_cm-1_per_GPa": 1.5, "kinetic_energy_and_motion": "O 64%, Ba 36%; turns NbO₆ groups"}, {"frequency_cm-1": 65, "symmetry": "Bg", "allowed_in": "Raman", "gruneisen_parameter": 4.4, "slope_cm-1_per_GPa": 2.3, "kinetic_energy_and_motion": "O 100%; turns NbO₆ groups"}, {"frequency_cm-1": 84, "symmetry": "Au", "allowed_in": "infrared", "gruneisen_parameter": 5.0, "slope_cm-1_per_GPa": 3.3, "kinetic_energy_and_motion": "O 50%, Ba 40%"}, {"frequency_cm-1": 98, "symmetry": "Ag", "allowed_in": "Raman", "gruneisen_parameter": 2.9, "slope_cm-1_per_GPa": 2.2, "kinetic_energy_and_motion": "Ba 99%"}, {"frequency_cm-1": 106, "symmetry": "Bg", "allowed_in": "Raman", "gruneisen_parameter": 2.7, "slope_cm-1_per_GPa": 2.2, "kinetic_energy_and_motion": "Ba 63%, O 37%"}, {"frequency_cm-1": 108, "symmetry": "Bu", "allowed_in": "infrared", "gruneisen_parameter": 4.4, "slope_cm-1_per_GPa": 3.7, "kinetic_energy_and_motion": "Ba 50%, O 33%"}, {"frequency_cm-1": 109, "symmetry": "Ag", "allowed_in": "Raman", "gruneisen_parameter": 3.0, "slope_cm-1_per_GPa": 2.5, "kinetic_energy_and_motion": "Ba 98%"}, {"frequency_cm-1": 126, "symmetry": "Bu", "allowed_in": "infrared", "gruneisen_parameter": 3.1, "slope_cm-1_per_GPa": 3.0, "kinetic_energy_and_motion": "Ba 54%, La 23%"}, {"frequency_cm-1": 141, "symmetry": "Bu", "allowed_in": "infrared", "gruneisen_parameter": 1.8, "slope_cm-1_per_GPa": 2.0, "kinetic_energy_and_motion": "La 58%, O 35%"}, {"frequency_cm-1": 141, "symmetry": "Au", "allowed_in": "infrared", "gruneisen_parameter": 0.2, "slope_cm-1_per_GPa": 0.2, "kinetic_energy_and_motion": "La 58%, O 30%"}, {"frequency_cm-1": 161, "symmetry": "Bu", "allowed_in": "infrared", "gruneisen_parameter": 3.1, "slope_cm-1_per_GPa": 3.9, "kinetic_energy_and_motion": "O 52%, La 42%"}, {"frequency_cm-1": 164, "symmetry": "Au", "allowed_in": "infrared", "gruneisen_parameter": 0.3, "slope_cm-1_per_GPa": 0.4, "kinetic_energy_and_motion": "O 95%; bends NbO₆ groups"}, {"frequency_cm-1": 196, "symmetry": "Au", "allowed_in": "infrared", "gruneisen_parameter": 0.92, "slope_cm-1_per_GPa": 1.4, "kinetic_energy_and_motion": "O 95%; bends NbO₆ groups"}, {"frequency_cm-1": 204, "symmetry": "Ag", "allowed_in": "Raman", "gruneisen_parameter": 2.8, "slope_cm-1_per_GPa": 4.4, "kinetic_energy_and_motion": "O 98%; turns NbO₆ groups"}, {"frequency_cm-1": 245, "symmetry": "Bu", "allowed_in": "infrared", "gruneisen_parameter": 1.68, "slope_cm-1_per_GPa": 3.2, "kinetic_energy_and_motion": "O 92%; bends NbO₆ groups"}, {"frequency_cm-1": 285, "symmetry": "Au", "allowed_in": "infrared", "gruneisen_parameter": 0.71, "slope_cm-1_per_GPa": 1.6, "kinetic_energy_and_motion": "Nb 73%, O 15%"}, {"frequency_cm-1": 291, "symmetry": "Bu", "allowed_in": "infrared", "gruneisen_parameter": 1.03, "slope_cm-1_per_GPa": 2.3, "kinetic_energy_and_motion": "Nb 68%, O 21%"}, {"frequency_cm-1": 298, "symmetry": "Bu", "allowed_in": "infrared", "gruneisen_parameter": 1.14, "slope_cm-1_per_GPa": 2.6, "kinetic_energy_and_motion": "Nb 63%, O 26%; bends NbO₆ groups"}, {"frequency_cm-1": 356, "symmetry": "Bg", "allowed_in": "Raman", "gruneisen_parameter": 0.28, "slope_cm-1_per_GPa": 0.8, "kinetic_energy_and_motion": "O 99%; bends NbO₆ groups"}, {"frequency_cm-1": 360, "symmetry": "Ag", "allowed_in": "Raman", "gruneisen_parameter": 0.4, "slope_cm-1_per_GPa": 1.1, "kinetic_energy_and_motion": "O 99%; bends NbO₆ groups"}, {"frequency_cm-1": 379, "symmetry": "Ag", "allowed_in": "Raman", "gruneisen_parameter": 0.76, "slope_cm-1_per_GPa": 2.2, "kinetic_energy_and_motion": "O 100%; bends NbO₆ groups"}, {"frequency_cm-1": 441, "symmetry": "Bu", "allowed_in": "infrared", "gruneisen_parameter": 1.9, "slope_cm-1_per_GPa": 6.5, "kinetic_energy_and_motion": "O 99%; stretches Nb–O antisymmetrically"}, {"frequency_cm-1": 445, "symmetry": "Au", "allowed_in": "infrared", "gruneisen_parameter": 1.83, "slope_cm-1_per_GPa": 6.3, "kinetic_energy_and_motion": "O 98%; stretches Nb–O antisymmetrically"}, {"frequency_cm-1": 462, "symmetry": "Bu", "allowed_in": "infrared", "gruneisen_parameter": 1.87, "slope_cm-1_per_GPa": 6.7, "kinetic_energy_and_motion": "O 99%; stretches Nb–O antisymmetrically"}, {"frequency_cm-1": 489, "symmetry": "Ag", "allowed_in": "Raman", "gruneisen_parameter": 2.13, "slope_cm-1_per_GPa": 8.1, "kinetic_energy_and_motion": "O 100%; stretches Nb–O antisymmetrically"}, {"frequency_cm-1": 493, "symmetry": "Bg", "allowed_in": "Raman", "gruneisen_parameter": 2.06, "slope_cm-1_per_GPa": 7.9, "kinetic_energy_and_motion": "O 100%; stretches Nb–O antisymmetrically"}, {"frequency_cm-1": 763, "symmetry": "Ag", "allowed_in": "Raman", "gruneisen_parameter": 1.07, "slope_cm-1_per_GPa": 6.4, "kinetic_energy_and_motion": "O 100%; stretches Nb–O symmetrically"}], "bulk_modulus_GPa": 129, "percent_change_of_axes_for_1_percent_of_volume": {"a": 0.34, "b": 0.38, "c": 0.25}}, "ground_state": {"method": "r²SCAN", "program": "dft", "energy_above_hull_meV_per_atom": 0, "magnetic_order": "none"}, "notes_on_the_results": {"notes": ["Its harmonic spectrum, by frozen waves, has a mode of 15i cm⁻¹ at the zone-boundary point q = (1, 0, 0), so the crystal may distort at 0 K, and all of this is for the undistorted structure."]}, "run_times": {"this_property": ["r²SCAN relaxation in a fixed cell, 7 runs (10 atoms, 6×6×6 k-mesh): from 8 s (2 steps) to 31 s (4 steps) on 16 vCPUs (Intel Xeon), summing to 2.2 min.", "r²SCAN DFPT Γ-point phonons with their ground state, 3 runs (10 atoms, 60 k-points): 13 to 22 s each on 16 vCPUs (Intel Xeon), summing to 54 s.", "Together these used 50 vCPU-minutes."]}}